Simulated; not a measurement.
{"formula": "Mn15Si26", "space_group": "Fddd", "property": "each d shell's own U and V, and the gap and moments with them", "method": {"name": "linear response for U and V, starting from the crystal as relaxed in r²SCAN", "program": "dft", "settings": {"element": "Mn"}, "run_in": "PBEsol+U", "in_general": "U, the repulsion within a d shell, and V, that with the ligands' p shells, come from their occupations' response to shifted levels, self-consistently in PBEsol, on the ground state's structure and magnetic order. A U belongs to its functional and orbitals, here the 2+ ions'. Gaps missed measured ones by 0.7 eV on average. A 3d oxide's valence top can be falsely O p, as in LiCoO₂. The DFT code calculates the states, their responses and each U and V. Our own scripts take means, gaps and orbitals' shares from its outputs, and the middle of any V that it gives only as a range."}, "caution": "Some of these results are doubtful; see the notes after them.", "structure": {"origin_choice": 2, "cell": {"a": 7.686, "b": 7.747, "c": 64.468}, "sites": [["Mn", "8a", 0.125, 0.125, 0.125], ["Mn", "16g", 0.125, 0.125, 0.058], ["Mn", "16g", 0.125, 0.125, 0.2578], ["Mn", "16g", 0.125, 0.125, 0.3252], ["Mn", "16g", 0.125, 0.125, 0.3899], ["Mn", "16g", 0.125, 0.125, 0.4595], ["Mn", "16g", 0.125, 0.125, 0.5236], ["Mn", "16g", 0.125, 0.125, 0.5927], ["Si", "16f", 0.125, 0.4634, 0.125], ["Si", "32h", 0.042, 0.3704, 0.0089], ["Si", "32h", 0.0473, 0.3605, 0.2771], ["Si", "32h", 0.0581, 0.3469, 0.546], ["Si", "32h", 0.0768, 0.3273, 0.8166], ["Si", "32h", 0.0973, 0.3048, 0.0876], ["Si", "32h", 0.114, 0.2926, 0.3564]], "relaxed_in": "r²SCAN", "starting_structure": "a measured one from the Crystallography Open Database"}, "values": {"mean_U_by_linear_response_in_eV": null, "mean_V_to_the_ligands_by_linear_response_in_eV": null, "band_gap_by_PBEsol+U+V_in_eV": null, "largest_moment_of_an_atom_by_PBEsol+U+V_in_μB": null, "d_share_of_the_valence-band_top_by_PBEsol+U+V_in_%": null}, "notes_on_the_results": {"notes": ["Linear response in the DFT code, in PBEsol, gives this crystal no U. With a first guess of U, 5.9 eV on Mn, the lowest state that was found in this cell has moments, and a gap of under 0.3 eV or none. In our tests the response of a magnetic metal seldom gave a sound U."], "on_the_method": {"caveats": ["In our tests the response of a magnetic metal seldom gave a sound U."]}}, "run_times": {"this_calculation": ["PBEsol+U ground-state search (82 atoms, 9 k-points, spin-polarised): 8.0 min on 60 vCPUs (AMD EPYC)."]}}